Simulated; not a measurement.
{"formula": "SrV6O11", "space_group": "P2_1/m", "property": "a calculation that gave no result", "of": {"calculation": "magnetocrystalline anisotropy", "settings": {"functional": "r2SCAN", "self-consistent": false}}, "method": {"name": "magnetocrystalline anisotropy, for the crystal as relaxed in r²SCAN+U (U = 1 eV on V)", "program": "dft"}, "notes": ["The remaining notes are on the crystal's structure and ground state.", "The crystal's structure is within 0.1 Å of space group P6_3/mmc.", "In our tests on oxides, the gap in r²SCAN with a U missed measured ones by 0.5 eV on average, and was about as often too wide as too narrow.", "r²SCAN+U can choose the wrong magnetic order, or give one to a crystal that really has none.", "With a U, an order of the d orbitals can distort a crystal far more than it really does."], "caution": "The crystal's structure or ground state is in some doubt; see the notes after the results.", "structure": {"cell": {"a": 5.759, "b": 13.02, "c": 5.851, "beta": 119.4}, "sites": [["Sr", "2e", 0.1686, 0.25, 0.834], ["V", "2a", 0, 0, 0], ["V", "2b", 0.5, 0, 0], ["V", "2c", 0, 0, 0.5], ["V", "2e", 0.8312, 0.25, 0.1634], ["V", "4f", 0.4956, 0.6444, 0.4942], ["O", "2e", 0.1934, 0.25, 0.3507], ["O", "2e", 0.6495, 0.25, 0.3518], ["O", "2e", 0.6551, 0.25, 0.8197], ["O", "4f", 0.1505, 0.5827, 0.3234], ["O", "4f", 0.1751, 0.5914, 0.8374], ["O", "4f", 0.3285, 0.0814, 0.6762], ["O", "4f", 0.3314, 0.0804, 0.1473]], "relaxed_in": "r²SCAN+U (U = 1 eV on V)", "starting_structure": "a calculated one from the Materials Project"}, "ground_state": {"method": "r²SCAN+U", "program": "dft", "energy_above_hull_meV_per_atom": 4, "magnetic_order": "ferrimagnetic"}, "notes_on_the_results": {"notes": ["The anisotropy is not settled, since the spins' response to spin–orbit coupling comes out unstable. An unstable response may be the method's fault, or the calculated collinear order may be no minimum.", "The remaining notes are on the crystal's structure and ground state.", "The crystal's relaxation began in space group P6_3/mmc with 36 atoms in the primitive cell, and didn't keep that symmetry.", "Learned potentials relaxed some other structures of this formula and put them higher, and DFT didn't calculate them, so one may still be lower."]}, "run_times": {"this_calculation": ["r²SCAN single point with force-theorem magnetic anisotropy, stopped by an error, 3 runs (36 atoms, 42 k-points, spin-polarised): 91 s to 6.2 min each on 16 vCPUs, summing to 9.9 min."]}}